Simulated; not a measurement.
{"formula": "Ba3Au4Ge4", "space_group": "Immm", "property": "plasma frequency and Fermi velocity", "method": {"name": "r²SCAN", "program": "The DFT code and BoltzTraP2 26.3.1", "known_error": "In our tests on 28 metals, its plasma frequencies missed the measured ones by 13% in the median and were mostly too high, most of all in the magnets Fe and FeSn, at 1.7 and 2.6 times the measured."}, "notes": ["BoltzTraP2 interpolated the bands from 963 irreducible k-points. The sums over the Fermi surface are at 300 K, without spin–orbit coupling. The plasma frequency is Drude's, unscreened. All electrons are taken to have one mean free path λ, which isn't calculated. Correlations that make electrons heavier are left out."], "values": {"plasma_frequency_eV": 3.21, "rms_fermi_velocity_1e5_m_per_s": 4.48, "resistivity_times_mean_free_path_1e-16_ohm_m2": 22.8, "lowest_plasma_frequency_eV": 2.69, "highest_plasma_frequency_eV": 3.71, "resistivity_times_mean_free_path_along_best_axis_1e-16_ohm_m2": 17.9, "resistivity_times_mean_free_path_along_worst_axis_1e-16_ohm_m2": 35.3}, "structure": {"cell": {"a": 4.591, "b": 4.741, "c": 25.899}, "sites": [["Ba", "2a", 0, 0, 0], ["Ba", "4j", 0.5, 0, 0.1494], ["Au", "4i", 0, 0, 0.2489], ["Au", "4j", 0.5, 0, 0.4026], ["Ge", "4i", 0, 0, 0.4516], ["Ge", "4j", 0.5, 0, 0.3005]], "relaxed_in": "r²SCAN", "starting_structure": "a calculated one from the Open Quantum Materials Database"}, "ground_state": {"method": "r²SCAN", "program": "dft", "energy_above_hull_meV_per_atom": 21, "magnetic_order": "none"}, "notes_on_the_results": {"notes": ["The plasma frequency is 3.71 eV along a, 3.15 along b and 2.69 along c, with a root mean square of 3.21.", "The resistivity times λ is 17.9 × 10⁻¹⁶ Ω m² along a, 21.1 along b and 35.3 along c, with a harmonic mean of 22.8."]}, "run_times": {"this_property": ["r²SCAN single point with band energies, 7 runs (11 atoms, 200 k-points): from 21 s (bands at 66 k-points) to 2.0 min (bands at 963 k-points) on 16 vCPUs, summing to 5.6 min.", "BoltzTraP2, band interpolation and Boltzmann transport, 4 runs (11 atoms, 7 bands): from 4 s (66 irreducible k-points) to 7 s (963 irreducible k-points) on 4 vCPUs (AMD EPYC), summing to 19 s.", "Together these used 91 vCPU-minutes."]}}